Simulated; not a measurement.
{"formula": "V3W2Mo", "space_group": "Cmmm", "property": "plasma frequency and Fermi velocity", "method": {"name": "r²SCAN", "program": "The DFT code and BoltzTraP2 26.3.1", "known_error": "In our tests on 28 metals, its plasma frequencies missed the measured ones by 13% in the median and were mostly too high, most of all in the magnets Fe and FeSn, at 1.7 and 2.6 times the measured."}, "notes": ["BoltzTraP2 interpolated the bands from 10634 irreducible k-points. The sums over the Fermi surface are at 300 K, without spin–orbit coupling. The plasma frequency is Drude's, unscreened. All electrons are taken to have one mean free path λ, which isn't calculated. Correlations that make electrons heavier are left out."], "values": {"plasma_frequency_eV": 6.18, "rms_fermi_velocity_1e5_m_per_s": 4.79, "resistivity_times_mean_free_path_1e-16_ohm_m2": 6.96, "lowest_plasma_frequency_eV": 5.66, "highest_plasma_frequency_eV": 6.55, "resistivity_times_mean_free_path_along_best_axis_1e-16_ohm_m2": 6.2, "resistivity_times_mean_free_path_along_worst_axis_1e-16_ohm_m2": 7.97}, "structure": {"cell": {"a": 4.441, "b": 9.246, "c": 8.495}, "sites": [["V", "4k", 0, 0, 0.253], ["V", "8n", 0, 0.3332, 0.2503], ["W", "2b", 0.5, 0, 0], ["W", "2c", 0.5, 0, 0.5], ["W", "4i", 0, 0.1665, 0], ["Mo", "4j", 0, 0.1674, 0.5]], "relaxed_in": "r²SCAN", "starting_structure": "a calculated one from the Alexandria database"}, "ground_state": {"method": "r²SCAN", "program": "dft", "energy_above_hull_meV_per_atom": 22, "magnetic_order": "none"}, "notes_on_the_results": {"notes": ["The plasma frequency is 6.55 eV along a, 6.30 along b and 5.66 along c, with a root mean square of 6.18. On their own k-mesh, these sums have 0.93 states per eV and atom at the Fermi level.", "The resistivity times λ is 6.20 × 10⁻¹⁶ Ω m² along a, 6.93 along b and 7.97 along c, with a harmonic mean of 6.96."]}, "run_times": {"this_property": ["r²SCAN single point with band energies, 24 runs (12 atoms, 320 k-points): from 11 s (bands at 90 k-points) to 36 s (bands at 1,063 k-points) on 16 vCPUs (AMD EPYC), summing to 11 min.", "BoltzTraP2, band interpolation and Boltzmann transport, 4 runs (12 atoms, 12 bands): from 7 s (90 irreducible k-points) to 17 s (1,358 irreducible k-points) on 4 vCPUs (AMD EPYC), summing to 42 s.", "BoltzTraP2, band interpolation and Boltzmann transport, 2 runs (12 atoms, 12 bands): 79 s (3,744 irreducible k-points) and 9.2 min (10,634 irreducible k-points) on 32 vCPUs (AMD EPYC).", "Together these used 8.5 vCPU-hours."]}}